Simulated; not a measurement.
{"film": "amorphous InGaZnO₄ (cooled at 270 K/ps)", "defect": "a proton", "series": "Protons in whole cells of amorphous In–Ga–Zn oxides, from film to film", "method": "Plane-wave PAW DFT in our DFT code, at the one k-point (¼, ¼, ¼) and at the film's own fixed lattice. r²SCAN found the structures, with the middle of a smooth cutoff at 330 eV in the searches and then at 540 eV. HSE06, DD-PBE0 and HISS are single points at those structures, at 510 eV. DD-PBE0 has 1/ε∞ = 0.279 of exact exchange, by the film's calculated ε∞, and HISS is a double range-separated hybrid. An even number of electrons was relaxed without spin, and then tested for a lower magnetic state in r²SCAN, but not in the hybrids. \"HSE06, relaxed\" has each structure converged again in HSE06. The search alone was at the k-point (½, ½, ½). A site is named by the metals about its O in the perfect film. The proton was relaxed from three starts on every O, and from more on the lower ones, with no anneal of the film. The hydride was relaxed in holes throughout the cell, and again about the lowest. A minimum or a hop wasn't kept if its atoms that move over 0.5 Å are 20 or more, and form a chain across the cell, and so join their own images. A glass can relax for good when it's disturbed. So at low or limiting minima the defect was undone and the film relaxed, and any gain of over 0.05 eV was added back there, and at each minimum that is nearer to that film than to the first. That test can miss a gain, so a low site may still owe some of its depth to one. It can also find a gain that a form hadn't taken, which puts that form too high. At −1, H was also searched throughout the cell as a hydroxyl beside two electrons that metals trap, mostly by drawing two metals together as the O between them made way. That search was at (¼, ¼, ¼), and passed over any form whose undoing left the glass itself lower. Each such form has its own correction for images. It had no hops, so how fast it arises is unknown. Hops between those minima were then tried in rounds, the likeliest to carry the flow first, by nudged elastic bands or from guessed saddles, and each saddle was converged and relaxed down both sides. It gets the lesser of their gains, and lies no lower than either. A converged elastic band also joins its own ends, at its top, and a low one that failed to was run longer, with twice the images. A band can step over a narrow saddle or a gain, or pass through a minimum or a hop that spans the cell, and so may join its ends too low. The search paired only minima whose O lie within 3.5 Å in the perfect film, and tried at most two hops between two O. But the film can shift two O together, so a last stage also allowed pairs whose O lie further apart, and any hop that was guessed to be low. It tried those that were likely to lower the way across, in up to six rounds. The long-range barrier is the top of the lowest way that was found from a site to its own periodic image, over the cell's lowest site, without the zero-point energy. The diffusivity D is that of one defect in equilibrium on the whole periodic network, as the mean of three axes. The search aims at the lowest way in any direction, so D is often that of one channel, which repeats from cell to cell. Rates are from harmonic transition-state theory with quantum modes and no thermal expansion, times Skodje and Truhlar's tunnelling factor for a parabolic barrier. A prefactor is one saddle's rate divided by exp(−barrier/kT), so it includes the zero-point energy, which the barrier leaves out. Every method's rate has r²SCAN's prefactor, in which any other mode within 15 cm⁻¹ of zero counts as 15. The modes are the whole cell's, at the search's settings. A site's share of the time includes its vibrations' free energy, and a rate from the lowest site counts only for that site's share. Only the sites and saddles that matter most were converged at 540 eV, and have their own hybrids and modes. The rest keep the search's energies, moved as those moved on average, though a hybrid can reorder them by a few tenths of an eV. A linear fit of ours, of the hybrids' energies to interatomic distances, then picked any further minima of charge +1 that a hybrid might put under the lowest, and up to three of those were converged too. One was passed over if it lay in another relaxed film, or if its own or a neighbour's undoing showed a gain in r²SCAN, or by that fit one of over half its depth in a hybrid. No value is the fit's. It also picked saddles to converge, where their assumed heights made a hybrid's way across seem too low or too high. A step's free energy is never taken as lower than that of either end. Where unconverged minima more than halved D in that way, the weightiest were converged too. A missed hop would make D too low, and a missed deeper site too high. A real film also has rarer and deeper sites than one cell, and other defects that trap, so fewer defects should move more slowly there. A formation energy has the Fermi level at the same method's conduction edge, with the atoms at rest, counts O from ½O₂ and H from ½H₂, and has Kumagai and Oba's correction for a charge's images, as the mean over the cell's converged structures at that charge. The level is the Fermi level at which the lowest forms that were found at the two charges tie, wherever they lie in the cell. It's counted from that edge, so one in the gap is negative. D at the edge is for the Fermi level at the conduction edge, if the proton freely becomes the cell's lowest hydride or, where that was searched, its lowest hydroxyl beside two trapped electrons, which are assumed not to move. It counts H's own three modes in each. A hydride can in fact hop, which may raise it by several decades where the (+1/−1) level is in the gap, while a lower form at −1 would lower it. In, Ga and Zn count as bonded to O within 2.65, 2.35 and 2.5 Å, and to H within 2.45, 2.2 and 2.25. A bond to O is broken or made if it passes that by 0.15 Å on both sides.", "film's_making": "The film is modelled by 8 cubic, periodic and stoichiometric cells of 168 atoms, with no surface and no hydrogen of their own. A learned potential cooled each from a melt, at 270 K/ps from 1,900 to 700 K, at no pressure. r²SCAN relaxed the cells to zero pressure, though a cube keeps a shear stress of about 1 GPa, and aged them: it put a vacancy (neutral, and +2) or a proton at each O, or a hydride beside each metal atom, relaxed, undid that and relaxed again, and kept any form that was over 0.04 eV lower with no O–O or metal–metal bond. A wider search can still find lower ones. A sputtered or ALD film isn't made so, and its structure may differ.", "known_errors": "In six cells of different compositions, r²SCAN's search went on with more starts at every O and about 70% more hops, but within its limits on which minima it pairs. That moved the barrier by at most 0.04 eV (3%), and D at 300 °C by at most 0.4 of a decade. An anneal by a learned potential, of 32 ps at up to 900 K, then led to a deeper site in two, by 0.12 and 0.18 eV (9 and 15% of the barrier, and about a decade in D), or in all six, by up to 0.5, if changes that span the cell count. In 14 cells the lowest site and the two weightiest saddles were converged again in a cell eight times as large, in r²SCAN at the lower cutoff and with no new search. The heights of 27 saddles moved by 0.12 eV (root mean square; 9% of the mean barrier), and by up to 0.3, while 1 didn't converge. None of those cells was of lowered density. Some of a site's depth in a hybrid may be a gain of the film's that r²SCAN lacks. The remaining tests were of single hops in such films. At the full cutoff and with opposite finite differences, 12 hops' r²SCAN prefactors moved by 0.08 of a decade (root mean square; 20%), but the harmonic approximation itself wasn't tested. At the same structures, 31 r²SCAN barriers differed in VASP by 0.05 eV (root mean square; 6%). Against the RPA at the same structures, 36 barriers of defects with H were on average 12% lower in r²SCAN, and 7 to 8% in HSE06 and DD-PBE0, while HISS's scattered by 12%. For 24 of bare vacancies, the root mean square difference was 5% in HSE06 and DD-PBE0, 10% in r²SCAN and 14% in HISS.", "lab_check": "For H⁺ in crystalline In₂O₃, HSE06's diffusivity at 450 °C was 6 times the measured one, within our bar of 30 times, but its activation energy was 44% (0.21 eV) too high, which misses our bar of 25%. In amorphous InGaZnO₄, HSE06's diffusivity (a geometric mean of eight cells) was off from four measured ones by a factor of 12 (from the logarithms' root mean square), within the bar of 30, being about 12 times too low at 100 °C and 19 times too high at 400. Its activation energy was 54% (0.44 eV) over the slope through those four, which misses the bar of 25%, and the other methods' were 46 to 68% over. The search was widened after the first comparison, in which HSE06 had a factor of 14 and 61%. The four are from one study, by way of a later paper's figure, of films rich in H whose ratio we took to be 1:1:1, and don't lie on one line: deuterium's slope up to 200 °C is 0.89 eV, and H's from 300 °C is 1.29. In crystalline ZnO, where we set no bar as measured slopes disagree, HSE06's diffusivity at 300 °C was about 85 times two measured ones, which traps may lower. Models of films' anneals and transistors' drift that were built on like calculations have missed their tests against measurements.", "cell": {"name": "cell 1", "atoms": "In24 Ga24 Zn24 O96", "side_Å": 13.06, "film's_density_g/cm³": 5.75, "defects_per_cm³": "4e+20"}, "search": "432 relaxations and 388 tried hops (28 of them in the last stage) gave 357 minima and 300 saddles that were kept. Of those, 4 sites and 18 tops were converged at 540 eV and kept, which in r²SCAN at 300 °C have 97% of the defect's time and 62% of the resistance. The main ones are given.", "lowest_sites": [{"site": "O 166 (InGaZn)", "hydrogen": [{"nearest_O_Å": 0.975, "next_O_Å": 1.94, "between_those_O_Å": 2.88, "nearest_O's_metals": "Zn at 1.91 Å (4 O), In at 2.19 Å (6 O)", "Bader_charge_e": 0.61}], "film's_change": {"furthest_move": "Ga by 1.17 Å", "move_over_0.5_Å": "1 Ga and 2 Zn", "bonds_broken": "1 Ga–O and 2 Zn–O", "bonds_made": "1 Ga–O and 1 Zn–O"}, "over_the_lowest_eV": {"r²SCAN": 0.0, "HSE06": 0.0, "DD-PBE0": 0.0, "HISS": 0.0, "HSE06, relaxed": 0.0}, "share_of_the_defect's_time_in_r²SCAN": {"100 °C": "98%", "400 °C": "85%"}}, {"site": "O 77 (Ga2Zn)", "hydrogen": [{"nearest_O_Å": 1.017, "next_O_Å": 1.53, "between_those_O_Å": 2.55, "nearest_O's_metals": "Ga at 1.89 Å (4 O), Zn at 2.01 Å (4 O)", "Bader_charge_e": 0.63}], "film's_change": {"furthest_move": "O by 0.37 Å", "bonds_broken": "1 Ga–O"}, "over_the_lowest_eV": {"r²SCAN": 0.12, "HSE06": 0.06, "DD-PBE0": 0.05, "HISS": 0.03, "HSE06, relaxed": 0.06}, "share_of_the_defect's_time_in_r²SCAN": {"100 °C": "1%", "400 °C": "4%"}}], "lowest_way_across_in_r²SCAN": {"steps": 46, "sites": "O 146 (InGaZn2), O 157 (GaZn2), O 155 (InGaZn), O 147 (In3), O 136 (InGaZn), O 158 (In2Zn), O 114 (In2Zn), O 80 (In2Ga), O 79 (InGa2Zn), O 153 (InGaZn), O 125 (InGaZn), O 74 (InGa2), O 120 (In3), O 89 (InGaZn), O 144 (GaZn2), O 132 (InGaZn), O 163 (GaZn2), O 98 (GaZn3), O 129 (InGaZn), O 106 (InGaZn2), O 77 (Ga2Zn), O 146 (InGaZn2)"}, "limiting_steps": [{"step": "the proton moves to another O", "top": "a saddle", "sites": ["In3", "InGaZn"], "H_moves_Å": 2.47, "film's_change": {"furthest_move": "Zn by 0.76 Å", "move_over_0.5_Å": "1 Zn and 1 O", "bonds_broken": "1 Zn–O", "bonds_made": "1 Ga–O"}, "hydrogen": [{"nearest_O_Å": 1.193, "next_O_Å": 1.29, "between_those_O_Å": 2.48, "nearest_O's_metals": "Ga at 1.86 Å (4 O), In at 2.04 Å (5 O)", "Bader_charge_e": 0.62}], "atoms_within_3.5_Å_of_the_moving_H_xyz": "H 0.00 0.00 0.00; O 0.48 0.30 1.05; O -0.45 -0.22 -1.19; Ga 0.64 2.15 1.09; In 2.26 -0.70 1.04; In -0.18 1.71 -2.06; O 1.10 2.56 -0.66; O 2.32 -1.55 -0.87; O -0.04 -2.93 0.17; In -2.52 -0.98 -1.26; O -2.97 -0.13 0.65; In 1.01 -1.27 -2.57; O -1.05 2.71 1.62; O -1.17 -1.48 2.77; O 1.81 0.69 -2.83", "imaginary_wavenumber_cm⁻¹": 859, "over_the_lowest_site_eV": {"r²SCAN": 1.36, "HSE06": 1.46, "DD-PBE0": 1.5, "HISS": 1.71, "HSE06, relaxed": 1.46}, "prefactor_from_r²SCAN's_lowest_site_THz": {"100 °C": 760.0, "200 °C": 290.0, "300 °C": 160.0, "400 °C": 110.0}, "share_of_the_network's_resistance_in_r²SCAN": {"100 °C": "20%", "400 °C": "10%"}}, {"step": "the proton moves to another O", "top": "a saddle", "sites": ["InGaZn", "InGaZn2"], "H_moves_Å": 2.63, "film's_change": {"furthest_move": "Ga by 1.19 Å", "move_over_0.5_Å": "2 Ga, 2 Zn and 1 O", "bonds_broken": "2 Ga–O and 1 Zn–O", "bonds_made": "1 In–O, 2 Ga–O and 2 Zn–O"}, "hydrogen": [{"nearest_O_Å": 1.145, "next_O_Å": 1.35, "between_those_O_Å": 2.4, "nearest_O's_metals": "Ga at 1.89 Å (4 O), Zn at 2.07 Å (5 O), In at 2.22 Å (6 O)", "Bader_charge_e": 0.62}], "atoms_within_3.5_Å_of_the_moving_H_xyz": "H 0.00 0.00 0.00; O 0.72 0.79 0.42; O -1.21 -0.29 -0.52; Zn -1.25 1.41 0.65; In 1.24 2.28 -1.13; In -1.12 0.10 -2.69; Zn -2.05 -2.05 -0.29; Ga 1.64 1.69 1.80; O -0.58 3.16 -0.05; O 0.81 -0.86 -3.01; O -0.30 2.00 -2.54; Zn 0.87 -3.29 -0.79", "imaginary_wavenumber_cm⁻¹": 924, "over_the_lowest_site_eV": {"r²SCAN": 1.42, "HSE06": 1.51, "DD-PBE0": 1.55, "HISS": 1.73, "HSE06, relaxed": 1.51}, "prefactor_from_r²SCAN's_lowest_site_THz": {"100 °C": 5600.0, "200 °C": 1900.0, "300 °C": 990.0, "400 °C": 640.0}, "share_of_the_network's_resistance_in_r²SCAN": {"100 °C": "19%", "400 °C": "8%"}}, {"step": "the proton moves to another O", "top": "a saddle", "sites": ["In2GaZn", "InZn3"], "H_moves_Å": 1.36, "film's_change": {"furthest_move": "O by 0.81 Å", "move_over_0.5_Å": "1 O and 1 Zn", "bonds_broken": "1 In–O and 1 Zn–O"}, "hydrogen": [{"nearest_O_Å": 1.141, "next_O_Å": 1.32, "between_those_O_Å": 2.42, "nearest_O's_metals": "Ga at 1.93 Å (4 O), Zn at 2.02 Å (4 O), In at 2.23 Å (6 O)", "Bader_charge_e": 0.62}], "atoms_within_3.5_Å_of_the_moving_H_xyz": "H 0.00 0.00 0.00; O 0.79 -0.28 0.78; O -0.67 0.74 -0.87; Zn 0.33 1.65 1.20; Zn 0.42 -0.03 -2.35; Zn -2.11 -0.65 -1.43; O -0.44 -1.69 -1.97; In 2.77 0.05 -0.19; O 1.91 2.10 0.20; Ga 1.13 -1.56 2.18; In 0.68 -2.87 -0.82; O 0.33 -2.94 1.25; In -1.58 2.71 -0.82; O -1.25 2.56 1.60; O 2.39 -0.06 -2.29; O 2.65 -2.15 -0.36", "imaginary_wavenumber_cm⁻¹": 742, "over_the_lowest_site_eV": {"r²SCAN": 1.44, "HSE06": 1.52, "DD-PBE0": 1.56, "HISS": 1.7, "HSE06, relaxed": 1.52}, "prefactor_from_r²SCAN's_lowest_site_THz": {"100 °C": 18000.0, "200 °C": 7200.0, "300 °C": 4100.0, "400 °C": 2800.0}, "share_of_the_network's_resistance_in_r²SCAN": {"100 °C": "11%", "400 °C": "1%"}}, {"step": "the proton moves to another O", "top": "a saddle", "sites": ["Ga2Zn", "InGaZn"], "H_moves_Å": 2.44, "film's_change": {"furthest_move": "O by 0.33 Å", "bonds_made": "1 Ga–O"}, "hydrogen": [{"nearest_O_Å": 1.151, "next_O_Å": 1.34, "between_those_O_Å": 2.43, "nearest_O's_metals": "Ga at 1.90 Å (5 O), In at 2.15 Å (5 O), Zn at 2.21 Å (4 O)", "Bader_charge_e": 0.6}], "atoms_within_3.5_Å_of_the_moving_H_xyz": "H 0.00 0.00 0.00; O -0.82 -0.69 -0.41; O 0.50 0.94 0.80; Zn -1.44 0.96 0.92; Ga 1.67 -0.13 1.70; O 0.74 -1.70 1.66; Ga -0.57 -2.40 0.37; In -1.74 0.11 -2.18; O -2.08 1.90 -0.69; O 1.34 2.37 -1.34; Zn 2.64 1.04 -1.89; O -2.35 0.46 2.46; Zn -0.67 3.16 -1.17; O 3.34 -0.46 0.91", "imaginary_wavenumber_cm⁻¹": 703, "over_the_lowest_site_eV": {"r²SCAN": 1.47, "HSE06": 1.45, "DD-PBE0": 1.46, "HISS": 1.51, "HSE06, relaxed": 1.44}, "prefactor_from_r²SCAN's_lowest_site_THz": {"100 °C": 89.0, "200 °C": 46.0, "300 °C": 30.0, "400 °C": 23.0}, "share_of_the_network's_resistance_in_r²SCAN": {"100 °C": "1%", "400 °C": "3%"}, "sets_the_barrier_in": ["HSE06", "DD-PBE0", "HSE06, relaxed"]}, {"step": "the proton moves to another O", "top": "a saddle", "sites": ["Ga2Zn", "InGaZn2"], "H_moves_Å": 3.63, "film's_change": {"furthest_move": "Zn by 0.83 Å", "move_over_0.5_Å": "1 Zn", "bonds_broken": "1 Zn–O", "bonds_made": "1 In–O, 1 Ga–O and 1 Zn–O"}, "hydrogen": [{"nearest_O_Å": 1.187, "next_O_Å": 1.29, "between_those_O_Å": 2.43, "nearest_O's_metals": "Ga at 1.90 Å (4 O), Zn at 2.13 Å (4 O), In at 2.37 Å (5 O)", "Bader_charge_e": 0.61}], "atoms_within_3.5_Å_of_the_moving_H_xyz": "H 0.00 0.00 0.00; O 0.03 0.71 0.95; O 0.45 -0.77 -0.93; Ga 1.88 0.35 0.71; Zn -1.17 -1.49 -1.69; Zn -1.46 -1.47 1.50; Ga 1.69 -2.17 -0.71; O 2.24 -1.47 0.95; O -2.31 -1.78 -0.16; O 2.69 1.01 -0.81; Zn -0.29 2.81 1.07; O 0.31 2.19 -2.41; In -0.18 0.67 3.32; O -0.42 -1.35 3.10; O 2.38 1.12 2.28", "imaginary_wavenumber_cm⁻¹": 1083, "over_the_lowest_site_eV": {"r²SCAN": 1.4, "HSE06": 1.44, "DD-PBE0": 1.46, "HISS": 1.54, "HSE06, relaxed": 1.44}, "prefactor_from_r²SCAN's_lowest_site_THz": {"100 °C": 3200.0, "200 °C": 1100.0, "300 °C": 630.0, "400 °C": 420.0}, "share_of_the_network's_resistance_in_r²SCAN": {"100 °C": "1%", "400 °C": "2%"}, "sets_the_barrier_in": ["r²SCAN"]}, {"step": "the proton turns on its O", "top": "a saddle", "sites": ["GaZn3"], "H_moves_Å": 2.47, "film's_change": {"furthest_move": "O by 0.54 Å", "move_over_0.5_Å": "1 O"}, "hydrogen": [{"nearest_O_Å": 0.959, "next_O_Å": 2.13, "between_those_O_Å": 2.88, "nearest_O's_metals": "Ga at 1.90 Å (4 O), Zn at 1.94 Å (4 O)", "Bader_charge_e": 0.56}], "atoms_within_3.5_Å_of_the_moving_H_xyz": "H 0.00 0.00 0.00; O -0.44 -0.83 -0.16; Zn -0.27 1.99 0.49; O 0.79 0.94 1.74; Zn 0.98 -1.96 -0.86; Ga -1.96 -1.11 0.96; O 0.21 2.09 -1.28; Zn 2.52 0.27 1.19; O -2.10 1.86 0.86; O 1.52 -2.87 0.79; O -3.28 -0.90 -0.28", "imaginary_wavenumber_cm⁻¹": 637, "over_the_lowest_site_eV": {"r²SCAN": 1.48, "HSE06": 1.52, "DD-PBE0": 1.5, "HISS": 1.49, "HSE06, relaxed": 1.51}, "prefactor_from_r²SCAN's_lowest_site_THz": {"100 °C": 5.4, "200 °C": 6.3, "300 °C": 6.9, "400 °C": 7.4}, "share_of_the_network's_resistance_in_r²SCAN": {"100 °C": "0%", "400 °C": "0%"}, "sets_the_barrier_in": ["HISS"]}], "long-range_barrier_eV": {"r²SCAN": 1.4, "HSE06": 1.45, "DD-PBE0": 1.46, "HISS": 1.49, "HSE06, relaxed": 1.44}, "its_range_across_methods": {"eV": 0.09, "percent_of_their_mean": 6}, "that_barrier_plus_the_lowest_site's_formation_energy_eV": {"r²SCAN": 0.25, "HSE06": 0.51, "DD-PBE0": 0.92, "HISS": 0.85, "HSE06, relaxed": 0.53}, "level_(+1/−1)_between_the_lowest_forms,_with_H⁻_alone_at_−1,_from_the_conduction_edge_eV": {"r²SCAN": 0.88, "HSE06": 0.75, "DD-PBE0": 0.34, "HISS": 0.41, "HSE06, relaxed": 0.72}, "that_level_with_the_lower_of_H⁻_and_a_hydroxyl_beside_two_trapped_electrons_eV": {"r²SCAN": 0.74, "HSE06": 0.58, "DD-PBE0": 0.17, "HISS": 0.27, "HSE06, relaxed": 0.55}, "methods_agree_on_that_one's_sign": true, "diffusivity": {"100 °C": {"log10_of_D_in_cm²/s": {"r²SCAN": -18.1, "HSE06": -18.7, "DD-PBE0": -19.0, "HISS": -20.6, "HSE06, relaxed": -18.7}, "range_in_decades": 2.6, "log10_of_D_at_the_edge": "the same", "proton's_over_deuteron's_in_r²SCAN": 2.7}, "200 °C": {"log10_of_D_in_cm²/s": {"r²SCAN": -14.5, "HSE06": -14.9, "DD-PBE0": -15.2, "HISS": -16.4, "HSE06, relaxed": -14.9}, "range_in_decades": 2.0, "log10_of_D_at_the_edge": "the same", "proton's_over_deuteron's_in_r²SCAN": 2.0}, "300 °C": {"log10_of_D_in_cm²/s": {"r²SCAN": -12.1, "HSE06": -12.5, "DD-PBE0": -12.7, "HISS": -13.7, "HSE06, relaxed": -12.5}, "range_in_decades": 1.6, "log10_of_D_at_the_edge": "the same", "proton's_over_deuteron's_in_r²SCAN": 1.8}, "400 °C": {"log10_of_D_in_cm²/s": {"r²SCAN": -10.4, "HSE06": -10.8, "DD-PBE0": -10.9, "HISS": -11.8, "HSE06, relaxed": -10.7}, "range_in_decades": 1.3, "log10_of_D_at_the_edge": "the same", "proton's_over_deuteron's_in_r²SCAN": 1.7}}, "Arrhenius_fit_of_D": {"activation_energy_eV": {"r²SCAN": 1.27, "HSE06": 1.32, "DD-PBE0": 1.35, "HISS": 1.47, "HSE06, relaxed": 1.32}, "log10_of_D0_in_cm²/s": {"r²SCAN": -1.0, "HSE06": -0.9, "DD-PBE0": -0.8, "HISS": -0.8, "HSE06, relaxed": -0.9}}, "notes": ["The defect was undone at 91 minima of charge +1, and gains of up to 0.41 eV were added back at 3 of all 357.", "At 1 of these sites and saddles the modes failed, or didn't suit a minimum or a saddle, so the others' stand in."], "run_times": ["rough r²SCAN relaxations of a search, in our DFT code, 8 runs (168 atoms): 32 to 93 s each on 4 vCPUs (AMD EPYC).", "rough r²SCAN searches for saddles, from guesses or nudged elastic bands, with their descents, in our DFT code, 24 runs (169 atoms): 532 to 1,975 s each on 4 vCPUs (AMD EPYC, Intel Xeon).", "rough r²SCAN searches for saddles, from guesses or nudged elastic bands, with their descents, in our DFT code, 85 runs (169 atoms): 22 to 156 s each on one H200.", "rough r²SCAN relaxations of a search, in our DFT code, 63 runs (168 atoms): 8 to 17 s each on one H200.", "rough r²SCAN searches for saddles, from guesses or nudged elastic bands, with their descents, in our DFT code, 11 runs (169 atoms): 43 to 109 s each on one H100.", "rough r²SCAN relaxations of a search, in our DFT code, 2 runs (168 atoms): 10 to 12 s each on one H100.", "rough r²SCAN searches for saddles, from guesses or nudged elastic bands, with their descents, in our DFT code, 28 runs (169 atoms): 56 to 729 s each on 8 vCPUs (AMD EPYC, Intel Xeon).", "rough r²SCAN nudged elastic bands with twice the images, and their saddles and descents, in our DFT code (169 atoms): 491 s on 8 vCPUs (AMD EPYC).", "rough r²SCAN relaxations of a search, in our DFT code, 24 runs (168 atoms): 23 to 154 s each on 8 vCPUs (AMD EPYC, Intel Xeon).", "r²SCAN relaxation and single point, in our DFT code, 4 runs (169 atoms): 14 to 19 s each on one H200.", "single points in HSE06, DD-PBE0, HISS, with the search for lower states, in our DFT code, 13 runs (169 atoms): 38 to 58 s each on one H200.", "HSE06 relaxation and single point, in our DFT code, 3 runs (169 atoms): 25 to 29 s each on one H200.", "the whole cell's rough r²SCAN force constants, by finite differences, in our DFT code, 13 runs (169 atoms): 125 to 165 s each on one H200.", "HSE06 relaxation and single point, in our DFT code (169 atoms): 23 s on one H100.", "the whole cell's rough r²SCAN force constants, by finite differences, in our DFT code, 9 runs (169 atoms): 135 to 202 s each on one H100.", "r²SCAN saddle search and single point, in our DFT code, 11 runs (169 atoms): 14 to 24 s each on one H200.", "HSE06 saddle search and single point, in our DFT code, 6 runs (169 atoms): 28 to 41 s each on one H200.", "HSE06 saddle search and single point, in our DFT code, 12 runs (169 atoms): 26 to 46 s each on one H100.", "r²SCAN saddle search and single point, in our DFT code (169 atoms): 16 s on one H100.", "single points in HSE06, DD-PBE0, HISS, with the search for lower states, in our DFT code, 9 runs (169 atoms): 39 to 65 s each on one H100.", "the molecule H₂ in each method, in our DFT code (2 atoms): 52 s on one H200.", "r²SCAN saddle search and single point, in our DFT code, 6 runs (169 atoms): 209 to 338 s each on 8 vCPUs (AMD EPYC, Intel Xeon)."]}